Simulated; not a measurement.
{"formula": "Li2Mn(HPO4)(PO4)", "space_group": "P2_1", "property": "refractive index and optical absorption", "method": {"name": "r²SCAN+U by independent particles, moved to HSE06's gap, without excitons, local fields, phonons or spin–orbit coupling", "program": "dft", "known_error": "We have no test on magnets, and in our tests on 54 other crystals with direct gaps over 1.2 eV, it missed the refractive index measured below the gap by 3% on average."}, "notes": ["In a magnet one shift for all transitions is crude, and those within an ion's own shell, which colour many such crystals, are missing.", "The onsets share the error of HSE06's gap. In our tests on 44 magnetic insulators of 3d metals, HSE06 missed the measured gap, mostly an edge of absorption, by 0.7 eV on average, and was usually too wide.", "The remaining notes are on the crystal's structure and ground state.", "In our tests on oxides, the gap in r²SCAN with a U missed measured ones by 0.5 eV on average, and was about as often too wide as too narrow.", "r²SCAN+U can choose the wrong magnetic order, or give one to a crystal that really has none."], "values": {"refractive_index_at_long_wavelengths": 1.72, "electronic_permittivity": 2.95, "refractive_index_at_589_nm": 1.76, "refractive_index_at_589_nm_by_polarisation": {"along b": 1.72, "at 5° from c": 1.75, "nearly perpendicular to the bc plane": 1.79}, "birefringence_at_long_wavelengths": 0.066, "birefringence_at_589_nm": 0.075, "abbe_number": 23, "onset_of_direct_absorption_at_1_per_μm_eV": 3.42, "onset_above_band_gap_eV": 0.03, "onset_of_direct_absorption_at_10_per_μm_eV": 4.09, "direct_absorption_at_589_nm_per_μm": 0, "efficiency_of_an_ideal_solar_cell_0.5_μm_thick_by_direct_absorption_percent": 1.1}, "structure": {"cell": {"a": 4.726, "b": 8.229, "c": 7.528, "beta": 104.47}, "sites": [["Li", "2a", 0.1358, 0, 0.0988], ["Li", "2a", 0.3517, 0.7229, 0.4037], ["Mn", "2a", 0.2469, 0.3613, 0.2533], ["H", "2a", 0.2753, 0.3516, 0.7616], ["P", "2a", 0.1237, 0.0027, 0.4884], ["P", "2a", 0.3802, 0.7183, 0.0059], ["O", "2a", -0.0021, 0.4129, 0.6933], ["O", "2a", 0.1103, 0.5236, 0.4], ["O", "2a", 0.139, 0.8354, 0.9054], ["O", "2a", 0.2417, 0.1678, 0.4542], ["O", "2a", 0.262, 0.5562, 0.0465], ["O", "2a", 0.3671, 0.8888, 0.5976], ["O", "2a", 0.383, 0.1991, 0.1011], ["O", "2a", 0.4929, 0.3071, 0.8066]], "relaxed_in": "r²SCAN+U (U = 1.7 eV on Mn)", "starting_structure": "a calculated one from the Materials Project"}, "ground_state": {"method": "r²SCAN+U", "program": "dft", "energy_above_hull_meV_per_atom": 6, "magnetic_order": "antiferromagnetic"}, "notes_on_the_results": {"notes": ["Every transition is moved up by 1.58 eV, which makes the least direct gap 3.42 eV, as in HSE06. That is also its band gap, to within 0.02 eV.", "The transition across r²SCAN+U's least direct gap is forbidden or nearly so: its Kane energy 2|p|²/m is under 0.01 eV. No transition at that point up to 3.0 eV higher has a mean Kane energy of 1 eV.", "The polarisations' onsets lie close together: their spread, from where one reaches 1 per μm to where all do, is 0.05 eV.", "Up to 10 eV, the mean ε₂, smoothed by 0.1 eV, has 5 peaks, of which the lowest in energy and the most prominent are 0.57 at 3.6 eV, 1.7 at 4.5 eV, 1.4 at 6.9 eV and 0.92 at 8.8 eV."]}, "run_times": {"this_property": ["HSE06 single point with band energies (56 atoms, 20 k-points, bands at 6 k-points, spin-polarised): 99 s on 32 vCPUs (Intel Xeon).", "r²SCAN+U single point with independent-particle optics (56 atoms, 72 k-points, 317 bands, k·p interpolation between the k-points, spin-polarised): 6.1 min on 16 vCPUs (Intel Xeon).", "r²SCAN+U single point with independent-particle optics (56 atoms, 72 k-points, 1 k-point for the optics, 93 empty bands, spin-polarised): 8.2 min on 16 vCPUs (Intel Xeon).", "Together these used 4.7 vCPU-hours."]}}